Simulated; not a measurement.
{"material": "amorphous As₂₁Ge₅Te₇₄", "family": "selector and phase-change alloys", "design": {"base": "Te", "second": "Ge", "second_percent": 5, "third": "As", "third_percent": 21, "fourth": null, "fourth_percent": 0}, "nominal_atomic_percent": {"As": 21.0, "Ge": 5.0, "Te": 74.0}, "method": "One cell of this glass, which learned potentials quenched from the melt and DFT then relaxed. One cell's values scatter about the glass's. The melts were cooled under a load, which was chosen to bring six trial glasses near their measured densities. So fast a quench leaves more disorder than a real glass has, and the composition may really crystallise or unmix. VASP then calculated the cells in r²SCAN+rVV10 at one k-point, without spin. A cell counts as relaxed if no force is over 0.15 eV/Å. A learned potential proposes how the ions follow a strain or a field, and directions in which it slides are pinned. That can leave one cell's modulus a fifth too high. The moduli are Voigt's averages, an upper bound. Neighbours are counted within 0.4 Å of the sum of their covalent radii but not across four-membered rings, and their means are over the atoms. The mean bond length averages each kind of bond's median. The formation energy is from the elements' crystals and molecules, whose runs had their own cutoff and k-meshes, with no correction. The electrons' responses are plain r²SCAN's. The spectrum is of independent electrons on a finer mesh, with the empty bands raised by HSE06's shift. Tauc's line is fitted where α is 100,000 to 400,000 per cm. The index is at 1550 nm, from that spectrum alone. The index leaves out the defects' absorption, below the Tauc gap or under 0.25 eV in r²SCAN. A nearly gapless cell's index can be a fifth from the others'.", "check_against_measurements": {"summary": "Against measurements on chalcogenide films and glasses, this method's mean error, and its root-mean-square error in a change, were: density 3% low and 4% (32 cases, and 1 with no value); Young's modulus 14% low and 20% (32 cases); index 7% high and 11% (18 cases); dielectric constant κ 4% high and 24% (8 cases, and 2 with no value); Tauc gap 22% low and 29% (27 cases). Over amorphous materials of all sorts, they were 1% high and 2% for 50 bond lengths, and 1% high and 13% for 53 coordination numbers. Between like materials the Tauc gap did no better than predicting no change. There were too few cases to judge dielectric constant κ. No formation energy or thermal conductivity was compared.", "properties": {"density": {"bar": "met", "least_change_taken_as_resolved": "10%"}, "Young's modulus": {"bar": "missed, with an error in a change of 20%, against a bar of 13% and 44% for predicting no change", "least_change_taken_as_resolved": "22%"}, "refractive index": {"bar": "missed, with an error in a change of 11%, against a bar of 3.5% and 22% for predicting no change", "least_change_taken_as_resolved": "13%"}, "mean bond length": {"bar": "missed, with an error in a change of 2.7% among films, against a bar of 2% and 22% for predicting no change", "least_change_taken_as_resolved": "4%"}, "mean coordination number": {"bar": "missed, with an error in a change of 13% (15% among films), against a bar of 10% and 69% for predicting no change", "least_change_taken_as_resolved": "17%"}}, "failed": {"Tauc gap, between like materials": "an error in a change of 29%, against a bar of 9% and 24% for predicting no change"}}, "atoms_in_the_cell": {"As": 22, "Ge": 5, "Te": 76}, "density_g_per_cm3": 5.493, "youngs_modulus_gpa": 15.533, "mean_coordination": 2.524, "mean_bond_length_angstrom": 2.725, "formation_energy_ev_per_atom": 0.112, "bulk_modulus_gpa": 16.178, "shear_modulus_gpa": 5.796, "failures": [], "structure_from_the_learned_potential": {"cubic_cell_side_angstrom": 15.083, "positions_angstrom": {"As": [[10.483, 11.688, 13.224], [6.614, 0.378, 14.296], [1.469, 9.105, 3.077], [2.894, 1.658, 14.966], [13.259, 8.964, 6.482], [5.694, 10.728, 11.37], [13.78, 1.111, 9.337], [7.883, 10.255, 10.275], [12.736, 8.279, 13.693], [3.298, 10.53, 2.277], [14.804, 13.692, 6.075], [7.723, 2.498, 2.163], [12.345, 14.101, 6.252], [2.549, 6.964, 2.423], [3.743, 10.457, 9.043], [9.34, 4.087, 1.183], [10.927, 8.191, 12.034], [10.763, 6.537, 4.104], [12.202, 11.161, 14.994], [4.399, 7.068, 4.072], [6.939, 9.387, 2.551], [8.721, 4.017, 13.823]], "Ge": [[3.655, 3.788, 10.094], [14.955, 3.44, 1.807], [3.592, 4.25, 6.229], [12.358, 13.998, 13.153], [14.547, 2.955, 5.361]], "Te": [[0.207, 9.634, 0.858], [12.581, 8.016, 2.783], [10.626, 9.828, 1.877], [2.581, 2.31, 2.463], [14.739, 0.85, 3.772], [12.052, 13.653, 0.726], [4.897, 9.82, 4.265], [15.017, 5.107, 3.928], [0.423, 0.573, 0.111], [11.184, 4.613, 12.917], [2.216, 1.74, 10.97], [12.774, 6.448, 10.069], [7.089, 10.844, 7.797], [12.044, 0.342, 3.997], [4.649, 13.038, 8.813], [8.192, 1.183, 10.794], [2.553, 15.032, 8.841], [3.905, 12.558, 14.415], [14.061, 8.737, 8.996], [14.813, 12.051, 8.213], [7.525, 11.849, 1.77], [11.707, 10.603, 11.15], [13.675, 1.262, 13.007], [2.869, 13.215, 11.985], [6.598, 11.827, 13.582], [7.67, 6.462, 14.056], [11.477, 12.025, 4.874], [6.02, 2.801, 0.154], [14.677, 7.379, 12.178], [5.672, 0.656, 11.847], [12.682, 2.509, 7.247], [1.546, 2.697, 6.956], [4.979, 8.298, 12.105], [7.807, 7.512, 10.284], [7.264, 5.39, 5.15], [5.224, 3.322, 8.045], [2.417, 3.923, 13.727], [3.431, 12.906, 6.13], [11.757, 1.926, 10.722], [14.92, 4.544, 8.697], [4.396, 0.467, 5.549], [8.617, 13.309, 10.666], [12.265, 2.972, 1.481], [2.162, 10.208, 6.948], [8.768, 1.482, 5.442], [11.021, 10.223, 6.958], [7.759, 6.148, 1.759], [9.777, 13.838, 8.265], [9.062, 9.423, 13.524], [2.71, 8.917, 13.597], [14.323, 12.059, 13.056], [11.258, 3.791, 3.938], [1.843, 10.794, 10.929], [4.26, 7.746, 0.605], [4.708, 3.827, 3.841], [5.331, 4.539, 11.994], [5.44, 7.221, 8.788], [10.186, 6.898, 8.248], [8.764, 9.408, 4.452], [14.608, 11.987, 4.102], [7.357, 14.901, 7.132], [3.05, 6.841, 6.37], [7.068, 8.206, 6.59], [12.933, 13.681, 9.59], [9.048, 3.964, 6.771], [12.296, 6.441, 6.29], [2.105, 5.886, 9.717], [0.687, 12.673, 0.304], [0.013, 5.046, 14.72], [5.572, 14.753, 3.204], [9.073, 0.316, 1.54], [7.512, 13.056, 4.345], [2.227, 12.783, 3.355], [9.183, 0.747, 13.832], [12.078, 6.125, 0.043], [7.606, 4.154, 10.536]]}}, "structure_relaxed_by_dft": {"cubic_cell_side_angstrom": 15.24, "positions_angstrom": {"As": [[10.599, 11.804, 13.235], [7.1, 0.215, 14.448], [1.516, 8.978, 3.122], [2.401, 1.328, 0.194], [13.058, 8.741, 6.592], [5.421, 10.749, 11.749], [14.019, 1.127, 9.382], [7.76, 10.355, 10.966], [13.161, 8.415, 13.654], [3.089, 10.583, 2.097], [14.891, 13.428, 5.973], [7.981, 2.765, 2.092], [12.462, 13.914, 6.266], [2.689, 6.895, 2.496], [3.687, 11.157, 9.267], [9.346, 4.636, 1.235], [11.327, 8.389, 11.933], [10.935, 6.09, 4.413], [12.38, 11.425, 14.921], [4.649, 7.37, 3.958], [7.152, 9.588, 2.347], [8.663, 4.397, 14.042]], "Ge": [[3.774, 3.803, 10.119], [15.223, 3.977, 2.05], [3.813, 4.375, 6.269], [11.739, 14.544, 13.26], [14.991, 2.639, 5.576]], "Te": [[15.169, 9.197, 1.084], [12.708, 7.48, 3.057], [10.754, 9.502, 2.437], [2.188, 2.564, 2.493], [14.95, 0.669, 3.81], [12.023, 13.852, 0.646], [4.95, 10.131, 3.941], [0.049, 5.055, 4.454], [15.116, 0.292, 0.346], [10.926, 5.093, 12.844], [2.253, 1.865, 11.165], [13.478, 6.196, 10.149], [7.451, 11.805, 8.727], [12.272, 0.098, 4.068], [4.354, 13.746, 8.785], [8.183, 1.311, 10.729], [1.872, 15.096, 9.217], [4.151, 12.936, 14.693], [14.057, 8.734, 9.073], [14.923, 11.937, 8.206], [8.433, 11.841, 1.806], [11.846, 10.863, 11.095], [13.563, 1.326, 13.092], [2.93, 13.699, 12.294], [6.52, 11.591, 14.0], [7.386, 6.726, 14.028], [11.529, 11.773, 4.994], [6.167, 2.475, 0.188], [0.027, 7.55, 12.258], [5.922, 0.559, 12.086], [12.953, 2.326, 7.273], [2.039, 2.516, 6.906], [4.274, 8.431, 12.138], [7.746, 7.835, 10.329], [7.412, 5.503, 5.069], [5.364, 3.324, 8.108], [2.518, 3.619, 14.138], [3.342, 13.189, 5.899], [12.348, 2.545, 10.819], [0.122, 4.579, 8.717], [4.522, 0.244, 4.734], [8.946, 13.551, 10.553], [12.762, 3.094, 1.673], [2.055, 10.5, 7.305], [8.995, 1.408, 5.345], [10.704, 9.76, 7.065], [7.406, 6.373, 1.574], [10.301, 14.449, 8.315], [9.579, 9.34, 13.722], [2.09, 9.159, 14.035], [14.338, 12.087, 13.246], [11.578, 3.479, 4.132], [1.812, 11.446, 11.147], [3.844, 7.401, 0.175], [5.31, 3.934, 4.155], [5.349, 4.668, 12.034], [5.599, 7.544, 8.49], [9.989, 7.065, 8.482], [8.705, 9.085, 4.503], [14.447, 11.705, 4.045], [7.567, 14.894, 6.954], [3.303, 7.011, 6.289], [6.647, 9.473, 6.832], [12.888, 13.99, 9.678], [8.945, 3.816, 6.716], [12.224, 6.2, 6.743], [2.364, 5.974, 9.569], [0.637, 12.861, 0.208], [0.137, 4.98, 14.873], [6.08, 14.219, 2.913], [9.608, 0.786, 1.422], [8.271, 13.213, 4.455], [1.969, 12.69, 3.312], [9.534, 1.16, 13.845], [12.273, 6.312, 15.001], [7.759, 4.206, 10.849]]}}, "run_times": ["melt and quench on a learned NEP in LAMMPS, and an anneal on PET-MAD-S 1.6, 6 runs (97 to 103 atoms): 909 to 1,011 s each on 4 vCPUs (AMD EPYC).", "r²SCAN+rVV10 relaxation in VASP, 6 runs (97 to 103 atoms): 2,073 to 4,472 s each on 16 vCPUs (AMD EPYC).", "r²SCAN response to a field in VASP (97 atoms): 4,764 s on 16 vCPUs (AMD EPYC).", "r²SCAN+rVV10 force constants in VASP (97 atoms): 982 s on 16 vCPUs (AMD EPYC).", "r²SCAN+rVV10 elastic constants in VASP, 6 runs (97 to 103 atoms): 965 to 2,617 s each on 16 vCPUs (AMD EPYC, Intel Xeon).", "HSE06 levels in VASP, 4 runs (97 to 103 atoms): 225 to 306 s each on 16 vCPUs (AMD EPYC, Intel Xeon).", "r²SCAN optical spectrum in VASP, 4 runs (97 to 103 atoms): 513 to 835 s each on 16 vCPUs (AMD EPYC, Intel Xeon).", "r²SCAN response to a field in VASP, with no result, 3 runs: 136 to 9,225 s each on 16 vCPUs (AMD EPYC, Intel Xeon)."]}